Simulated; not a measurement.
{"formula": "NiPtAl2", "space_group": "P4/mmm", "property": "plasma frequency and Fermi velocity", "method": {"name": "r²SCAN", "program": "The DFT code and BoltzTraP2 26.3.1", "known_error": "In our tests on 28 metals, its plasma frequencies missed the measured ones by 13% in the median and were mostly too high, most of all in the magnets Fe and FeSn, at 1.7 and 2.6 times the measured."}, "notes": ["BoltzTraP2 interpolated the bands from 354 irreducible k-points. The sums over the Fermi surface are at 300 K, without spin–orbit coupling. The plasma frequency is Drude's, unscreened. All electrons are taken to have one mean free path λ, which isn't calculated. Correlations that make electrons heavier are left out."], "caution": "The crystal's structure or ground state is in some doubt; see the notes after the results.", "structure": {"cell": {"a": 2.968, "c": 5.935}, "sites": [["Ni", "1a", 0, 0, 0], ["Pt", "1b", 0, 0, 0.5], ["Al", "2h", 0.5, 0.5, 0.2302]], "relaxed_in": "r²SCAN", "starting_structure": "a calculated one from the Materials Project"}, "values": {"plasma_frequency_eV": 7.1, "rms_fermi_velocity_1e5_m_per_s": 8.41, "resistivity_times_mean_free_path_1e-16_ohm_m2": 8.42, "lowest_plasma_frequency_eV": 6.7, "highest_plasma_frequency_eV": 7.29, "resistivity_times_mean_free_path_along_best_axis_1e-16_ohm_m2": 8.25, "resistivity_times_mean_free_path_along_worst_axis_1e-16_ohm_m2": 8.78}, "ground_state": {"method": "r²SCAN", "program": "dft", "energy_above_hull_meV_per_atom": 64, "magnetic_order": "none"}, "notes_on_the_results": {"notes": ["The plasma frequency is 7.29 eV in the ab plane and 6.70 along c, with a root mean square of 7.10. On their own k-mesh, these sums have 0.36 states per eV and atom at the Fermi level.", "The resistivity times λ is 8.25 × 10⁻¹⁶ Ω m² in the ab plane and 8.78 along c, with a harmonic mean of 8.42.", "The remaining notes are on the crystal's structure and ground state.", "Another structure of this formula, one from Alexandria in space group Fm-3m, lies 25 meV per atom below the crystal."]}, "run_times": {"this_property": ["r²SCAN single point with band energies, 3 runs (4 atoms, 800 k-points): from 4 s (bands at 140 k-points) to 8 s (bands at 320 k-points) on 4 vCPUs, summing to 18 s.", "BoltzTraP2, band interpolation and Boltzmann transport, 2 runs (4 atoms): 9 s (2 bands, 140 irreducible k-points) and 10 s (3 bands, 354 irreducible k-points) on 4 vCPUs (AMD EPYC).", "Together these used 2.5 vCPU-minutes."]}}